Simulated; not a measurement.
{"formula": "CdAl2Se4", "space_group": "I-4", "property": "lattice thermal conductivity", "of": {"temperature_K": 300}, "method": {"name": "the phonons' Boltzmann equation with three-phonon, four-phonon and isotope scattering, and wave-like tunnelling between branches, on forces from r²SCAN+rVV10", "program": "The DFT code, phono3py 4.13 and FourPhonon 1.3, with our own scripts for the force constants", "known_error": "In our test of r²SCAN near 300 K on 44 crystals that are bonded in three dimensions, it lay typically 13% above single crystals' measured values and 50% above polycrystals', and one in ten was off by a factor of 2."}, "notes": ["The conductivity is a mean over directions, for the perfect lattice as it is at 0 K, whether or not that survives to this temperature.", "The force constants were fitted to the forces in 206 randomly displaced supercells, with Born charges found by perturbation theory with r²SCAN.", "The strongest bonds set the cubic forces' share, which says little of a loosely held atom.", "The carriers' medians are weighted by the heat that each mode carries, and that of the free path needn't be the product of the other two. These medians follow whichever modes still carry the heat, so more scattering can raise them.", "Branches are counted from the lowest at each wavevector.", "The phonons' mesh has 1,694 wavevectors, and a listed mode's share of the heat is that of all its equivalent wavevectors together. The modes nearest Γ also stand for the longer waves that the mesh misses, so their shares, and those of the lowest frequencies, depend on the mesh.", "Tunnelling between branches is in the conductivity, and is left out of the shares of the heat and of the medians.", "The grains' walls are taken to scatter every phonon.", "Wavevectors q are in the reciprocal axes of the conventional cell.", "The remaining notes are on the crystal's structure and ground state.", "The gap in r²SCAN+rVV10 is typically 20 to 30% too narrow, by our tests."], "caution": "The crystal's structure or ground state is in some doubt; see the notes after the results.", "structure": {"cell": {"a": 5.774, "c": 10.72}, "sites": [["Cd", "2a", 0, 0, 0], ["Al", "2b", 0, 0, 0.5], ["Al", "2c", 0, 0.5, 0.25], ["Se", "8g", 0.2343, 0.228, 0.3623]], "relaxed_in": "r²SCAN+rVV10", "starting_structure": "a measured one from the Crystallography Open Database"}, "values": {"conductivity_W_per_m_K": 4.7, "conductivity_by_axis_W_per_m_K": {"a": 4.7, "b": 4.7, "c": 4.8}, "isotopically_pure_conductivity_W_per_m_K": 4.8, "conductivity_in_100_nm_grains_W_per_m_K": 2.4, "frequency_below_which_heat_is_carried_in_100_nm_grains_cm-1": {"50%": 42, "90%": 108}, "percent_of_heat_by_the_lowest_three_branches_in_100_nm_grains": 79, "lattice_thermal_diffusivity_mm2_per_s": 3.2, "isochoric_heat_capacity_MJ_per_m3_K": 1.48, "heat_carriers": {"median_free_path_nm": 94, "median_speed_km_per_s": 2.1, "median_lifetime_ps": 37, "percent_of_heat_capacity_that_carries_half_the_heat": 0.75}, "frequency_below_which_heat_is_carried_cm-1": {"50%": 32, "90%": 70}, "percent_of_heat_by_frequency_cm-1": {"0 to 20": 27, "20 to 40": 38, "40 to 60": 23, "60 to 80": 3, "80 to 100": 3, "100 to 120": 2, "over 120": 4}, "percent_of_heat_by_branch": {"1": 34, "2": 31, "3": 24, "4": 1, "5": 1, "6": 2, "7 to 21": 7}, "modes_that_carry_the_most_heat": [{"branch": 3, "at": "q = (1/11, 0, 0)", "equivalent_wavevectors": 4, "frequency_cm-1": 19, "speed_km_per_s": 3.6, "lifetime_ps": 140, "percent_of_heat": 4.0}, {"branch": 1, "at": "q = (1/11, 0, 0)", "equivalent_wavevectors": 4, "frequency_cm-1": 11, "speed_km_per_s": 2.3, "lifetime_ps": 310, "percent_of_heat": 3.7}, {"branch": 3, "at": "q = (1/11, 0, 1/7)", "equivalent_wavevectors": 8, "frequency_cm-1": 28, "speed_km_per_s": 3.9, "lifetime_ps": 60, "percent_of_heat": 3.3}, {"branch": 2, "at": "q = (1/11, 0, 1/7)", "equivalent_wavevectors": 8, "frequency_cm-1": 18, "speed_km_per_s": 2.6, "lifetime_ps": 110, "percent_of_heat": 2.6}, {"branch": 1, "at": "q = (1/11, 0, 1/7)", "equivalent_wavevectors": 8, "frequency_cm-1": 11, "speed_km_per_s": 1.7, "lifetime_ps": 230, "percent_of_heat": 2.6}, {"branch": 3, "at": "q = (0, 0, 1/7)", "equivalent_wavevectors": 2, "frequency_cm-1": 16, "speed_km_per_s": 3.5, "lifetime_ps": 220, "percent_of_heat": 2.5}, {"branch": 2, "at": "q = (1/11, 0, 0)", "equivalent_wavevectors": 4, "frequency_cm-1": 14, "speed_km_per_s": 2.5, "lifetime_ps": 150, "percent_of_heat": 2.2}, {"branch": 1, "at": "q = (1/11, 1/11, 1/7)", "equivalent_wavevectors": 8, "frequency_cm-1": 16, "speed_km_per_s": 2.2, "lifetime_ps": 130, "percent_of_heat": 2.1}], "heat_capacity_weighted_anharmonic_linewidth_percent_of_frequency": 1.0, "cubic_forces_at_classical_thermal_displacements_percent_of_harmonic": 18, "four_phonon_percent_of_heat_carrying_phonons_scattering": 9, "tunnelling_percent_of_conductivity": 1}, "ground_state": {"method": "r²SCAN+rVV10", "program": "dft", "energy_above_hull_meV_per_atom": 0, "magnetic_order": "none"}, "notes_on_the_results": {"notes": ["The conductivity would be 10% higher without four-phonon scattering, and 1% lower in the relaxation-time approximation.", "Our own correction for the longest sound waves, which phono3py's mesh samples poorly, gives 12% of the conductivity.", "By the fitted force constants, the lowest optical mode at Γ is 67 cm⁻¹, moving the atoms mostly perpendicular to c, with 58% of its kinetic energy on Se and 37% on Cd; and the lowest mode of the waves that double the cell, at q = (1/2, 0, 1/2), is 42 cm⁻¹, with 50% of its kinetic energy on Se and 42% on Cd. A mode can be low because its atoms are heavy, so these shares needn't show which atom is held most loosely.", "A separate calculation of its harmonic spectrum, by frozen waves, found no imaginary mode at its own wavevectors.", "The remaining notes are on the crystal's structure and ground state.", "Learned potentials relaxed some other structures of this formula and put them higher, and DFT didn't calculate them, so one may still be lower."]}, "run_times": {"this_property": ["Drawing of randomly displaced supercells: 1 s on 4 vCPUs (Intel Xeon).", "r²SCAN+rVV10 single point, 140 runs: from 9 s (35 atoms, 6 k-points) to 23 s (35 atoms, 16 k-points) on 16 vCPUs (AMD EPYC), summing to 29 min.", "r²SCAN+rVV10 single point, 70 runs: from 14 s (21 atoms, 9 k-points) to 32 s (28 atoms, 9 k-points) on 4 vCPUs (AMD EPYC), summing to 25 min.", "r²SCAN DFPT permittivity and Born charges with their ground state (7 atoms, 5×5×5 k-mesh, further k-points of its own for the field's response): 24 s on 16 vCPUs (AMD EPYC).", "phono3py and FourPhonon, phonon Boltzmann transport with three-phonon scattering and randomly sampled four-phonon processes, after a fit of force constants to given forces (7 atoms, 1,694 three-phonon q-points): 4.7 min on 16 vCPUs (Intel Xeon).", "Together these used 11 vCPU-hours."]}}